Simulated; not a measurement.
{"step": "SiH3I* → SiH3* + I*", "face": "Mo₃Si(110)", "about": "Part of a network of reactions for the thermal atomic layer deposition of Mo3Si on itself. The slab was cut from the crystal at rev-vdW-DF2's lattice (a = 4.891 Å), and is 6.7 Å thick, with its lowest 44% of atoms held and Si outermost. In rev-vdW-DF2 it had the lowest surface energy of 15 endings of 5 low-index faces that aren't polar, each in its smallest cell, at chemical potentials midway between those of the film's equilibria with its two neighbouring solids. In rev-vdW-DF2's tests of this slab with Cl, CO and an adatom, a finer k-mesh than the energies' moved an energy of adsorption by up to 0.008 eV (0.5%), a wider cell (where the site was the same) by 0.005 eV (0.3%), and more held layers by 0.05 eV (3.1%), where the percentages are of those energies' mean size.", "method": "Plane-wave PAW DFT in our DFT code. rev-vdW-DF2 made the structures and vibrations, from starts that learned potentials proposed, and r²SCAN+rVV10, optB88-vdW and RPBE are single points on those structures. optB88-vdW is close kin to rev-vdW-DF2, so their agreement shows little, and RPBE has no dispersion, so it binds large fragments too weakly. A star marks what is adsorbed. Each fragment is alone in its cell on a clean face, where a film that grows is crowded and rough. Energies are electronic, with no zero-point energy unless they say so. The slab is Mo48Si24, with its lowest 32 atoms held, in a cell of 1.35 nm² by 22.5 Å, with a dipole correction. Its k-mesh is 2×2 shifted for structures and 3×3 shifted for energies, which are extrapolated from a Gaussian smearing of 0.2 eV. Each energy had a search for lower electronic states. rev-vdW-DF2's also tested for a magnet, and the other methods have spin only where it found one. Wavenumbers are with the slab held still, so by the reduced mass the stretch of a bond to one of its atoms is too low, by up to about half where that atom is much the lighter. Reactants and products are each at their lowest found, and apart, from runs that aren't among those timed here. For a metal complex that any cycle doses, a whole silane, H2, O2, O3 and N2O, that is only among the forms in which it lands from the gas. Free molecules and solids were relaxed in rev-vdW-DF2 too, in cells and meshes of their own, and each method has one cutoff for them and the slab. Atoms count as bonded within 1.22 times the sum of their covalent radii plus 0.1 Å, and hollows of different stacking aren't told apart.", "search": "The learned potential PET-MAD began 18 scans and 40 guesses with the bonds half made, and refined the lowest, which it also tried at 24 other places. Another learned potential climbed from 32 copies of the lowest tops. DFT tried 2 of the lowest paths, and a lower one may exist. Moves between sites and conformers are taken to be faster than the step. One calculator jumped between all these structures, which is the likely cause of any warning on its trajectory's energy.", "known_errors": ["Against 15 barriers of small molecules on Ru, Rh, Ir and NiAl, derived from measurements (three are those of functionals that match molecular beams, one of them RPBE), the mean absolute error was 0.41 eV (46% of the mean size) in rev-vdW-DF2, 0.50 (55%) in r²SCAN+rVV10, 0.35 (39%) in optB88-vdW and 0.16 (18%) in RPBE. On average rev-vdW-DF2 put the 7 from the gas 0.56 eV (77%) too low, the 5 splittings on the surface 0.29 eV (31%) too low and the 3 recombinations 0.28 eV (22%) too high. In rev-vdW-DF2, 29 differences between them of over 0.2 eV (0.87 on average) were 58% off, and 86% had the right sign. So rev-vdW-DF2 missed our pass mark (0.2 eV and 25%, with differences under 50% off and 85% right in sign). RPBE met it. Trends between faces are barely tested. No measured case had a halogen, a precursor or a large ligand, or was on Mo or a silicide.", "A random 162 steps were searched again on PET-MAD alone, about three times as hard and from another seed. In rev-vdW-DF2 its top was over 0.1 eV lower (about 14% of a typical barrier) in 24, and that much higher in 11. Only 10 of the lower ones were converged saddles that lead to the products, and those were at most 0.5 eV lower.", "As a test of the program alone, VASP made r²SCAN+rVV10 single points on the same structures for 1099 steps of smaller fragments without spin. Its barriers differed from our DFT code's by a mean 0.004 eV (0.6% of their mean size), and by at most 0.03."], "outcome": "The top is a saddle that was converged on DFT's forces, with a negative curvature along its mode. DFT relaxations from its two sides gave the structures before and after it. Those could stop at 0.05 eV/Å, so either may be a shelf and no true minimum.", "top_above_the_reactants_eV": {"rev-vdW-DF2": 0.05, "r²SCAN+rVV10": 0.04, "optB88-vdW": 0.06, "RPBE": 0.11, "range": "0.07 eV, of values near zero (0.02 eV without RPBE)"}, "top_above_the_free_molecule_eV": {"rev-vdW-DF2": -1.67, "r²SCAN+rVV10": -1.79, "optB88-vdW": -1.52, "RPBE": -0.84, "range": "0.95 eV, 65% of their mean size (0.27 eV without RPBE)", "signs": "agree"}, "reaction_energy_eV": {"rev-vdW-DF2": -0.23, "r²SCAN+rVV10": -0.24, "optB88-vdW": -0.2, "RPBE": -0.1, "range": "0.14 eV, 73% of their mean size (0.04 eV without RPBE)", "signs": "agree"}, "rates": {"about": "By transition-state theory, at kT/h over the highest in free energy of the top and the two sides, with no tunnelling, diffusion or count of equivalent paths. Where two fragments meet, a constant is per site, and is to be multiplied by both coverages. The adsorbate's atoms vibrate harmonically on a rigid slab, with imaginary modes and those under 50 cm⁻¹ raised to that, which understates the entropy of what is loosely bound.", "°C": [200, 300, 400], "forward": {"rev-vdW-DF2_zero_point_change_to_the_top_eV": -0.02, "rev-vdW-DF2_prefactor_over_the_top_at_300_°C_per_s": "2.2e+12", "log10_rate_constant_per_s": {"rev-vdW-DF2": [11.9, 12.0, 12.1], "r²SCAN+rVV10": [12.0, 12.1, 12.2], "optB88-vdW": [11.8, 11.9, 12.0], "RPBE": [11.3, 11.5, 11.7], "range": [0.7, 0.6, 0.5], "range_without_RPBE": [0.2, 0.2, 0.2]}}, "backward": {"rev-vdW-DF2_zero_point_change_to_the_top_eV": 0.01, "rev-vdW-DF2_prefactor_over_the_top_at_300_°C_per_s": "1.2e+12", "log10_rate_constant_per_s": {"rev-vdW-DF2": [8.9, 9.5, 9.9], "r²SCAN+rVV10": [8.9, 9.5, 9.9], "optB88-vdW": [9.1, 9.6, 10.0], "RPBE": [9.7, 10.1, 10.4], "range": [0.8, 0.6, 0.5], "range_without_RPBE": [0.2, 0.1, 0.1]}}, "from_the_gas": {"about": "Of an ideal gas that is trapped at every collision, and then either leaves or takes this step, on 15 sites a nm².", "collisions_per_site_and_s_at_10_Pa": [6400.0, 5800.0, 5400.0], "log10_chance_per_collision": {"rev-vdW-DF2": [0.0, 0.0, 0.0], "r²SCAN+rVV10": [0.0, 0.0, 0.0], "optB88-vdW": [0.0, 0.0, 0.0], "RPBE": [0.0, 0.0, 0.0], "range": [0.0, 0.0, 0.0], "range_without_RPBE": [0.0, 0.0, 0.0]}}}, "in_rev-vdW-DF2": {"apart": {"SiH3I*": "Si to 2 Mo and 2 Si; H to 1 Mo (×2); I to 1 Si", "I*": "I to 1 Mo and 1 Si", "SiH3*": "Si to 2 Mo and 2 Si; H to 1 Mo (×2)"}, "along_the_path": {"before": {"eV_against_the_top_on_the_structures_mesh": -0.05, "parting_Si1–I5_Å": 2.61, "bonded": "Si to 2 Mo and 2 Si; H to 1 Mo (×2); I to 1 Si"}, "top": {"eV_against_the_top_on_the_structures_mesh": 0.0, "parting_Si1–I5_Å": 2.92, "bonded": "Si to 2 Mo and 2 Si; H to 1 Mo (×2); I to 1 Si"}, "after": {"eV_against_the_top_on_the_structures_mesh": -0.33, "parting_Si1–I5_Å": 3.79, "bonded": "Si to 2 Mo and 2 Si; H to 1 Mo (×2); I to 1 Mo and 1 Si"}}, "at_the_top": {"bonds_to_the_slab_Å": {"Si1–Mo(s)": [2.52, 2.54], "Si1–Si(s)": [2.53, 2.75], "H2–Mo(s)": [1.82], "H3–Mo(s)": [1.83], "I5–Si(s)": [2.77]}, "own_bonds_Å": {"Si1–H2": 1.72, "Si1–H3": 1.7, "Si1–H4": 1.48, "Si1–I5": 2.92}, "bader_charge_e": -0.52, "bader_charges_e": {"Si1": 1.47, "H2": -0.49, "H3": -0.5, "H4": -0.6, "I5": -0.4}, "work_function_eV": {"clean": 4.7, "with_it": 4.73}, "d_band_centre_of_the_bonded_atoms_when_clean_eV": -0.28, "largest_move_of_a_slab_atom_Å": 0.16, "wavenumbers_cm-1": "39i 32 84 139 197 315 533 564 589 671 1044 1105 1517 1545 2178", "structure_Å": "Si1 0.00 0.00 1.52; H2 -0.37 1.68 1.37; H3 0.65 -1.56 1.34; H4 -0.61 -0.15 2.86; I5 2.62 0.50 2.71; Mo(s) 0.53 -1.44 -0.48; Mo(s) -0.26 1.59 -0.44; Si(s) -1.92 -0.60 -0.01; Si(s) 2.16 0.76 -0.01"}}, "doubts": ["Some of these results are doubtful; see the notes after them."], "notes_on_the_results": {"doubts": ["On PET-MAD the molecule broke as it landed in 7 of 40 tries, so it probably also has a faster way to split than this one."]}, "run_times": ["a search for a fragment's poses with the learned potential PET-MAD (77 atoms): 381 s on 16 vCPUs (AMD EPYC).", "a search for a step's saddles with the learned potential PET-MAD (77 atoms): 1,036 s on 16 vCPUs (AMD EPYC).", "rev-vdW-DF2 search for a saddle and its ends in our DFT code, with the learned potential PET-MAD choosing the steps, 2 runs (77 atoms): 457 to 539 s each on 16 vCPUs (AMD EPYC).", "rev-vdW-DF2 relaxation of a slab in our DFT code (72 atoms): 31 s on 16 vCPUs (AMD EPYC).", "rev-vdW-DF2 single point on a slab in our DFT code, with a search for lower electronic states, 3 runs (72 to 77 atoms): 19 to 427 s each on 16 vCPUs (AMD EPYC).", "r²SCAN+rVV10 single point on a slab in our DFT code, with a search for lower electronic states, 2 runs (72 to 77 atoms): 95 to 240 s each on 16 vCPUs (AMD EPYC).", "optB88-vdW single point on a slab in our DFT code, with a search for lower electronic states, 2 runs (72 to 77 atoms): 30 to 71 s each on 16 vCPUs (AMD EPYC).", "RPBE single point on a slab in our DFT code, with a search for lower electronic states, 2 runs (72 to 77 atoms): 39 to 48 s each on 16 vCPUs (AMD EPYC).", "searches for saddles and their ends with a learned potential, and not DFT (77 atoms): 20 s on one shared H100.", "rev-vdW-DF2 force constants of an adsorbate by finite differences in our DFT code (77 atoms): 617 s on 16 vCPUs (AMD EPYC)."]}